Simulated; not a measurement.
{"formula": "Sr8Sb4OF2", "space_group": "I4/mmm", "property": "Seebeck coefficient against doping and temperature", "of": {"carriers": "holes"}, "method": {"name": "Boltzmann equation at a constant relaxation time, on HSE06's bands with spin–orbit coupling, as our own script fitted them to its levels and r²SCAN's", "program": "The DFT code and BoltzTraP2 26.3.1", "known_error": "In our only tests with gaps over 1 eV in r²SCAN, on three oxides and TiCoSb, whose gaps reach 2.2 eV, it fell short of all 14 measured coefficients, typically by a third."}, "notes": ["BoltzTraP2 interpolated the bands from 97 k-points that symmetry leaves distinct, and misses further points near the edges by about 3 meV.", "Each mass is that of one parabolic band with as many holes and the same conductivity or Seebeck coefficient.", "While one sign of carrier conducts, the coefficient depends on how the relaxation time changes with energy, and not on its length. The second set of values has scattering in proportion to the density of states, which in doped crystals missed measurements by more, nearly always falling short, and sometimes had the wrong sign.", "Doping only moves the Fermi level in the static crystal's bands, which is crude at 10²¹ per cm³. Phonon drag and polarons are left out, and whether the crystal can be so doped or so heated isn't calculated.", "The remaining notes are on the crystal's structure and ground state.", "The gap in r²SCAN+rVV10 is typically 20 to 30% too narrow, by our tests.", "With spin–orbit coupling a gap in r²SCAN+rVV10 is usually too narrow, so it needn't be nearer the real one than the gap without."], "caution": "Some of these results are doubtful; see the notes after them.", "values": {"seebeck_coefficient_microvolt_per_K": null}, "structure": {"cell": {"a": 4.909, "c": 35.729}, "sites": [["Sr", "4c", 0, 0.5, 0], ["Sr", "4d", 0, 0.5, 0.25], ["Sr", "4e", 0, 0, 0.0828], ["Sr", "4e", 0, 0, 0.3407], ["Sb", "4e", 0, 0, 0.1781], ["Sb", "4e", 0, 0, 0.4333], ["O", "2a", 0, 0, 0], ["F", "4e", 0, 0, 0.2715]], "relaxed_in": "r²SCAN+rVV10", "starting_structure": "a calculated one, made by putting other elements into a structure from the Materials Project or the Crystallography Open Database and relaxing it with the learned potential PET-OMat"}, "ground_state": {"method": "r²SCAN+rVV10", "program": "dft", "energy_above_hull_meV_per_atom": 17, "magnetic_order": "none"}, "notes_on_the_results": {"notes": ["The fit to HSE06's levels misses by more than our check allows. So the figures are only a guide, and aren't counted as this crystal's values.", "The bands are r²SCAN's, corrected by a fit to HSE06's own levels at 60 k-points. Near the edges the fit misses a point that is left out of it by about 47 meV, on average.", "The bands have a gap of 1.35 eV, against a gap of 1.16 eV in r²SCAN with spin–orbit coupling.", "Within 0.3 eV of their top, the valence bands have maxima at the zone-boundary point k = (0, 0, 1) (one valley) and at Γ (one valley, 0.12 eV lower). Here k is in the reciprocal axes of the conventional cell. Near the conduction band's bottom the fit misses one of HSE06's own levels by 163 meV. Valleys with a barrier of under 15 meV between them count as one.", "The undoped values hang on the gap, and the coefficient above all on the assumption that electrons and holes have the same relaxation time. At 900 K they hold only for a perfect crystal, since a real one's defects can outnumber so few carriers. At 300 and 600 K the gap is too wide for the sums to give them.", "The values without an axis are for grains of all orientations side by side. It can conduct under 5% as well along c as it does at best, so the coefficient there is of little use, and a few carriers of the other sign can set it.", "The highest power factor is sought among the dopings of 10¹⁷ to 10²¹ per cm³ that give the coefficient the carriers' own sign, and leave the Fermi level within 0.5 eV of the gap. At 300 and 600 K it is still rising at one of those limits. At 300, 600 and 900 K its coefficient is under 100 μV/K in size, so the carriers' own conduction of heat would leave a poor thermoelectric."]}, "run_times": {"this_property": ["r²SCAN single point, 2 runs (15 atoms): 10 s (25 k-points) and 23 s (128 k-points) on 4 vCPUs (AMD EPYC).", "r²SCAN single point with band energies, 2 runs (15 atoms, 25 k-points): 10 s (bands at 3 k-points) and 19 s (bands at 31 k-points) on 4 vCPUs (AMD EPYC).", "r²SCAN+SOC single point with band energies, 6 runs (15 atoms, 25 k-points): from 10 s (bands at 4 k-points) to 42 s (bands at 39 k-points) on 16 vCPUs, summing to 2.8 min.", "Gaussian-process model of a hybrid's correction to the bands, 5 runs: 1 to 3 s each on 4 vCPUs (AMD EPYC), summing to 8 s.", "HSE06+SOC single point with band energies, 9 runs (15 atoms, 25 k-points, bands at 6 k-points, light settings): 91 s to 2.8 min each on 32 vCPUs (Intel Xeon), summing to 18 min.", "BoltzTraP2, band interpolation and Boltzmann transport (15 atoms, 15 bands, 97 irreducible k-points): 9 s on 4 vCPUs (AMD EPYC).", "BoltzTraP2, band interpolation and search for valleys (15 atoms, 15 bands, 97 irreducible k-points): 7 s on 4 vCPUs (AMD EPYC).", "Together these used 10 vCPU-hours."]}}